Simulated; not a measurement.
{"formula": "Ta4Nb3Zn", "space_group": "P4/mmm", "property": "optical response and colour of a metal", "method": {"name": "r²SCAN", "program": "dft", "known_error": "In our tests on 21 metals, its reflectance near 633 nm missed the measured one by 4 percentage points in the median, but by 19 to 28 in copper, TiN and AuAl₂, and in an earlier test by 38 in VN."}, "notes": ["The spectrum is that of independent particles, without local fields or spin–orbit coupling. The free electrons' damping isn't calculated, but taken as 0.1 eV. The transitions between bands are smeared by 0.1 eV, and their lifetimes, which would smooth peaks and dips, are left out.", "A reflectance is a flat surface's at normal incidence, and the colour is that of its mirror reflection in daylight. They and ε are means over polarisations. The film is free-standing and has that mean ε, and the sunlight is AM1.5G. The sphere is far smaller than the wavelength, and a value for a range is a mean over photon energy.", "The lowest plasmon is taken as the first energy at which ε₁ rises through zero with an ε₂ under 2, or under 5 if that zero is sharp. The strongest peak of energy loss can lie far higher. Over 8 eV ε₁ often grazes zero, so the plasmon can be many eV wide, and another zero could have counted. Its energy hasn't been tested against measurement."], "structure": {"cell": {"a": 3.333, "c": 12.594}, "sites": [["Ta", "2g", 0, 0, 0.1311], ["Ta", "2g", 0, 0, 0.3835], ["Nb", "1c", 0.5, 0.5, 0], ["Nb", "2h", 0.5, 0.5, 0.2591], ["Zn", "1d", 0.5, 0.5, 0.5]], "relaxed_in": "r²SCAN", "starting_structure": "a calculated one from the Alexandria database"}, "values": {"unscreened_plasma_energy_of_free_electrons_eV": 5.75, "least_unscreened_plasma_energy_over_polarisations_eV": 3.72, "polarisation_of_plasmon_and_onset": "across c", "lowest_plasmon_eV": 20.46, "interband_onset_eV": null, "reflectance_percent": {"450 nm": 48, "550 nm": 56, "633 nm": 61, "650 nm": 62}, "permittivity_at_633_nm": {"ε1": -6.6, "ε2": 21}, "interband_ε2": {"0.5 eV": 87, "0.75 eV": 53, "1 eV": 45, "1.25 eV": 32, "1.5 eV": 26, "2 eV": 20, "3 eV": 17, "5 eV": 16}, "plasmonic_quality_−ε1/ε2_at_633_nm": 0.32, "colour_CIELAB": {"L*": 80, "a*": 1, "b*": 7, "C*": 8}, "sunlight_absorbed_by_an_opaque_piece_percent": 34, "daylight_through_a_10_nm_film_percent": 24, "width_of_hyperbolic_range_eV": 0.0, "absorption_of_a_small_sphere_in_water_um2_per_um3": {"400 to 700 nm": 15, "700 to 1350 nm": 4.1}, "mean_interband_ε2_from_800_to_2500_nm": 45}, "ground_state": {"method": "r²SCAN", "program": "dft", "energy_above_hull_meV_per_atom": 54, "magnetic_order": "none"}, "notes_on_the_results": {"notes": ["The free electrons' plasma energy is 5.75 eV (6.5 across c and 3.7 along c). The plasmon is given for light polarised across c, where the crystal conducts best. That polarisation's ε₁ first rises through zero at 2.71 eV, but with an ε₂ of 14 that is too damped to count as a plasmon. The lowest zero that is sharp, or has little loss, is the plasmon at 20.46 eV.", "Up to 8 eV, the mean ε₂ of the transitions between bands has a local peak of 17 at 5.2 eV. For light polarised across c, the ε₂ of the transitions between bands is already over 1 at 0.3 eV, the lowest energy that is looked at, so no onset is given. A clear window, in which it stays under 1 just above the plasmon, is looked for only where the plasmon lies under 5 eV.", "The absorption of a small sphere of it in water has no strong, clear peak between 0.5 and 5 eV, but rises to 32 μm² per μm³ by 5 eV. The sphere's plasmon needs ε₁ near −3.5 and a small ε₂.", "From 4.52 eV to 4.99 eV, ε₁ is negative for one polarisation and positive for another, and that is the widest of several such stretches. But to count as hyperbolic it has to be larger in size than ε₂ in both, and no such range is 0.05 eV wide. Within that stretch it comes nearest at 4.62 eV, where ε is 0.92 + 15i across c and −1.1 + 18i along c."]}, "run_times": {"this_property": ["r²SCAN single point with independent-particle optics (8 atoms, 486 k-points, 131 bands, k·p interpolation between the k-points): 73 s on 4 vCPUs (AMD EPYC)."]}}